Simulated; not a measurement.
{"subject": "a clean grain boundary", "material": "ZrO2 (monoclinic)", "boundary": "(-211) twin boundary", "method": "Plane-wave PAW DFT in our DFT code, at 0 K, without vibrations or spin–orbit coupling. The cell is a periodic bicrystal of 168 atoms, with two equivalent boundaries about 16 Å apart. r²SCAN relaxed its atoms (to 0.01 eV/Å, from a shaken start in place of the program's test for saddles) and its third vector, with the other two held at r²SCAN's bulk lattice. The boundary's energy is the bicrystal's excess over the perfect crystal, on the same k-points in the plane. The work of separation is the energy to part one boundary into two faces in the same repeat, so it has no plastic work and no larger reconstruction. The faces are as the cut leaves them, and may keep part of the boundary. r²SCAN relaxed the faces on a coarser mesh, and their energy is on the bicrystal's. The values in HSE06 and PBEsol are single points on r²SCAN's structures, scaled evenly to each method's own bulk volume. The bicrystal's mesh has 8 k-points (4 in HSE06), a Gaussian smearing of 0.01 eV is extrapolated to none, and the smooth cutoff's middle is 540 eV in r²SCAN, 510 eV in HSE06 and 510 eV in PBEsol. The search for lower electronic states was on for these energies.", "search": "Potentials only proposed the structures. 4,721 trials, many with annealing, varied the grains' slide and the boundary's number of atoms, in one coincidence cell alone, at the crystal's own composition. Most ran on the learned potential NEP89, and the learned potential PET-MAD ranked the best. The first two searches, which were independent, ended on the same energy. r²SCAN relaxed 3 candidates, and this is the lowest that ended soundly, or the simplest within 0.003 J/m² plus 0.7% of it. The cut is the weakest that the potential found among 77 flat and wavy ones.", "lab_check": "Too few measurements could be compared to pass or fail our energies of oxides' boundaries. The mean error of r²SCAN was 0.83 J/m² for 2 loosely measured polycrystals, MgO and Al₂O₃ (45% of their size). Two or three ordered boundaries stood for each.", "our_tests": "These are of samples from all our crystals. Of 62 boundaries searched again, about three times as long and from other seeds, 4 fell by 3 to 5% in energy and no other by over 1%. In 30, grains 1.7 times as thick changed the energy by 1.3% on average (at most 6.5%), and the excess volume by 0.03 Å (10% of its mean). Relaxing 13 again, with no symmetry and the program's own tolerances and test for saddles, left 12 within 0.5%, while one grain of the other transformed. On six, VASP's r²SCAN was within 3% of our DFT code's in the work of separation, and in the energy within 4%, or 0.003 J/m² for a twin of 0.02.", "doubts": ["Its work of separation is an upper bound, as a larger repeat or a further search may find a weaker cut.", "Some of these results are doubtful; see the notes after them."], "geometry": {"relation": "The upper grain is the lower one turned by 180° about the boundary's normal.", "disorientation_deg": 130, "lower_grain's_directions": {"x": "[01-1]"}, "r²SCAN_lattice_constants_A": [5.153, 5.225, 5.33], "r²SCAN_beta_deg": 99.4, "space_group": "P2₁/c", "in_series": ["twins by 180° about the boundary's normal"]}, "boundary_energy_J_m2": {"r²SCAN": 1.352, "HSE06": 1.355, "PBEsol": 1.302}, "work_of_separation_J_m2": {"r²SCAN": 1.5, "HSE06": 1.28, "PBEsol": 1.36}, "agreement": "The methods agree on the sign of the boundary's energy, and span 4% of r²SCAN's value. The methods agree on the sign of the work of separation, and span 15% of r²SCAN's value.", "r²SCAN_plain_faces": {"about": "r²SCAN relaxed the perfect crystal's slab, 14 Å thick or more and in its smallest repeat, at the flat cut on this plane that the potential found weakest. Where the grains' planes differ, it's the mean of their two slabs. Those faces may be polar, and then lie far above the reconstructed ones that a real crystal would have. The work to those faces is the work of that cleaving less the boundary's energy.", "work_of_cleaving_the_perfect_crystal_J_m2": 2.89, "work_of_separation_to_those_faces_J_m2": 1.53}, "r²SCAN_form": {"about": "A bond joins unlike atoms within 2.83 Å, so any between like atoms go uncounted. An atom is disturbed if its nearest shells, of twelve or more atoms, lie, as a root mean square, over a tenth of the shortest bond from their places in either grain. A hole's radius is the distance from its middle to the nearest nucleus. Counts are for one boundary.", "excess_volume_A3_per_A2": 0.24, "repeat_in_coincidence_cells": 1, "repeat's_area_A2": 63.8, "the_boundary's_plane_is": "no mirror or glide plane", "disturbed_atoms_per_nm2": 59.5, "net_bonds_missing_per_nm2": 4.7, "bonds_cut_in_separation_per_nm2": 17.2, "shortest_distances_A": {"bicrystal": {"O–O": 2.45, "O–Zr": 1.96, "Zr–Zr": 3.27}, "bulk": {"O–O": 2.55, "O–Zr": 2.05, "Zr–Zr": 3.35}}, "roomiest_hole's_radius_A": {"bicrystal": 2.25, "bulk": 2.04}}, "r²SCAN_sites": {"about": "The 12 most disturbed of the boundary's unlike sites, and then the bulk's. The bulk's charges and moments are each element's mean.", "columns": ["element", "height_over_the_boundary_A", "in_each_repeat", "bonds", "shortest_bond_A", "mean_bond_A", "voronoi_volume_A3", "bader_charge_e"], "rows": [["O", -0.65, 1, 3, 2.06, 2.1, 12.9, -1.32], ["O", 1.22, 1, 4, 2.2, 2.25, 13.2, -1.39], ["O", 0.1, 1, 4, 2.1, 2.2, 12.5, -1.37], ["O", -0.44, 1, 3, 1.98, 2.19, 15.0, -1.32], ["O", 0.41, 1, 3, 1.96, 2.15, 13.6, -1.3], ["O", -0.5, 1, 3, 2.03, 2.11, 14.0, -1.34], ["O", -0.1, 1, 3, 2.04, 2.14, 14.4, -1.31], ["Zr", 0.01, 1, 6, 1.98, 2.12, 10.8, 2.64], ["Zr", -1.85, 1, 6, 2.03, 2.1, 9.9, 2.63], ["O", 1.44, 1, 3, 2.04, 2.11, 13.1, -1.3], ["Zr", -0.05, 1, 6, 1.96, 2.19, 11.0, 2.61], ["O", -2.01, 1, 3, 2.03, 2.1, 13.1, -1.3], ["Zr", "bulk", null, 7, 2.05, 2.16, 9.4, 2.69], ["O", "bulk", null, 4, 2.15, 2.21, 12.5, -1.34], ["O", "bulk", null, 3, 2.05, 2.09, 13.5, -1.34]]}, "band_edges_eV": {"about": "The bicrystal's levels are of its sampled k-points alone, which can miss their extremes by tenths of an eV, and a level within about 0.05 eV of an edge can't be told from it. The grains' edges are the perfect crystal's, aligned by the potentials at the atoms in their middles, and where the grains differ, the edge nearer to midgap is taken, and their offset alone narrows the cell's gap. A level beyond its edge, or a gap wider than the crystal's, comes from that sampling or the thin grains, and means only that no level was found in the gap there.", "r²SCAN": {"gap": 3.94, "the_perfect_crystal's_gap": 4.15, "highest_filled_level_over_the_valence_edge": 0.03, "lowest_empty_level_over_the_conduction_edge": 0.08, "upper_grain's_edges_over_the_lower's": -0.26}, "HSE06": {"gap": 5.03, "the_perfect_crystal's_gap": 5.29, "highest_filled_level_over_the_valence_edge": 0.02, "lowest_empty_level_over_the_conduction_edge": 0.05, "upper_grain's_edges_over_the_lower's": -0.28}, "PBEsol": {"gap": 3.47, "the_perfect_crystal's_gap": 3.59, "highest_filled_level_over_the_valence_edge": 0.01, "lowest_empty_level_over_the_conduction_edge": 0.14, "upper_grain's_edges_over_the_lower's": -0.25}}, "r²SCAN_other_forms": [{"repeat_in_coincidence_cells": 1, "boundary_energy_J_m2": 1.353, "excess_volume_A3_per_A2": 0.17}, {"repeat_in_coincidence_cells": 1, "boundary_energy_J_m2": 1.354, "excess_volume_A3_per_A2": -0.01}], "r²SCAN_structure": {"about": "The relaxed bicrystal, in Cartesian Å. One boundary lies at z = 15.77, and the other at about 1.", "cell": [[7.464, 0.0, 0.0], [-0.453, 8.549, 0.0], [1.814, 3.744, 31.549]], "atoms": ["O 6.10 8.04 0.13", "O 4.33 1.04 0.44", "Zr 4.09 7.41 0.53", "Zr 0.36 7.23 0.59", "O 0.09 5.21 0.64", "O 3.50 5.58 0.98", "O 1.69 0.61 1.04", "O 6.84 1.88 1.18", "O 5.11 3.74 1.96", "Zr 1.12 2.01 2.39", "O 4.48 8.14 2.44", "Zr 5.19 1.73 2.48", "O 1.43 4.01 2.55", "O 0.15 6.89 2.58", "Zr 6.88 4.79 2.71", "Zr 3.44 4.55 2.92", "O 3.19 2.22 2.96", "O 5.19 5.74 3.48", "O 6.87 2.65 3.51", "O 2.67 6.32 3.79", "O 1.23 0.78 4.08", "Zr 4.40 7.41 4.37", "Zr 0.95 7.18 4.52", "O 5.07 1.11 4.53", "O 0.17 5.22 4.68", "O 3.78 3.80 4.90", "Zr 3.03 1.81 5.12", "O 6.34 7.85 5.20", "Zr 7.03 1.53 5.34", "O 2.66 8.21 5.51", "O 1.30 2.76 5.69", "O 6.28 3.21 6.26", "O 4.45 6.31 6.32", "Zr 0.54 4.47 6.58", "O 0.84 6.69 6.65", "Zr 4.57 4.21 6.77", "O 3.78 2.21 6.97", "O 7.04 9.33 7.17", "Zr 6.23 7.33 7.29", "O 2.50 4.85 7.41", "Zr 2.79 7.10 7.47", "O 6.35 5.25 7.75", "O 4.52 8.34 7.86", "O 2.04 8.75 8.46", "O 0.66 3.30 8.57", "Zr 4.23 1.45 8.84", "O 4.51 3.70 8.90", "Zr 0.79 1.22 9.02", "O 6.99 7.77 9.14", "O 3.23 6.34 9.34", "Zr 2.44 4.34 9.54", "O 6.17 1.86 9.66", "Zr 6.47 4.08 9.74", "O 2.56 2.24 9.99", "O 0.73 5.34 10.06", "O 5.71 5.79 10.62", "O 3.90 8.88 10.80", "Zr 7.45 7.02 10.97", "O 7.68 9.25 11.12", "Zr 3.99 6.74 11.19", "O 3.23 4.75 11.41", "O 6.84 3.32 11.64", "O 1.95 7.44 11.79", "Zr 5.61 9.92 11.79", "Zr 2.16 9.69 11.94", "O 5.78 7.77 12.23", "O 4.34 2.23 12.52", "O 7.60 5.90 12.80", "O 1.82 2.81 12.83", "O 3.82 6.33 13.35", "Zr 3.57 4.00 13.39", "Zr 7.59 3.75 13.60", "O 6.86 1.66 13.73", "O 5.59 4.54 13.77", "Zr 1.83 6.82 13.83", "O 2.08 8.96 13.87", "Zr 5.89 6.53 13.92", "O 1.90 4.81 14.35", "O 7.64 6.67 15.13", "O 5.32 7.94 15.27", "O 3.51 2.97 15.33", "O 6.93 3.34 15.67", "Zr 6.20 9.87 15.72", "Zr 2.47 9.69 15.79", "O 2.68 7.51 15.88", "O 7.92 9.06 16.18", "O 4.69 5.23 16.52", "O 4.40 9.45 16.99", "Zr 1.00 6.92 17.00", "Zr 4.48 7.20 17.07", "O 0.92 4.90 17.22", "Zr 2.96 4.10 17.35", "O 2.31 2.15 17.45", "Zr 6.37 4.37 17.50", "O 6.49 6.73 17.67", "O 2.84 6.28 18.08", "O 7.02 2.38 18.17", "O 4.63 3.33 18.25", "O 1.02 8.16 18.79", "Zr 4.84 10.08 19.06", "O 4.65 7.88 19.11", "Zr 0.86 10.31 19.21", "O 2.04 3.73 19.36", "O 6.10 5.09 19.57", "Zr 6.71 7.13 19.79", "O 2.91 9.63 19.89", "Zr 2.69 7.39 19.97", "O 6.57 9.30 20.17", "O 8.44 6.21 20.42", "O 3.47 5.68 20.82", "O 5.28 2.61 20.96", "Zr 1.73 4.46 21.22", "O 0.97 10.77 21.33", "Zr 5.18 4.72 21.39", "O 5.87 6.75 21.60", "O 2.32 8.12 21.85", "Zr 3.05 10.13 21.99", "O 7.24 4.07 22.07", "Zr 6.49 10.37 22.15", "O 3.39 3.68 22.40", "O 4.76 9.17 22.59", "O 7.25 8.68 23.05", "O 1.64 5.61 23.23", "Zr 5.52 7.46 23.51", "O 5.25 5.22 23.53", "Zr 1.49 7.71 23.70", "O 2.25 9.73 23.84", "O 6.13 11.11 24.02", "Zr 7.34 4.58 24.16", "O 3.58 7.07 24.34", "Zr 3.31 4.83 24.35", "O 7.19 6.68 24.63", "O 1.57 3.62 24.81", "O 4.06 3.13 25.28", "O 5.44 8.61 25.46", "Zr 1.88 10.47 25.71", "O 1.59 8.22 25.79", "Zr 5.33 10.71 25.87", "O 6.51 4.18 26.01", "O 2.95 5.55 26.26", "Zr 3.65 7.57 26.47", "O 7.41 10.07 26.53", "Zr 7.09 7.83 26.64", "O 3.55 9.69 26.90", "O 5.36 6.61 27.04", "O 7.85 6.08 27.45", "O 1.81 11.54 27.69", "Zr 6.14 4.90 27.89", "O 5.46 11.21 27.98", "Zr 2.12 5.17 28.08", "O 2.73 7.20 28.29", "O 6.79 8.56 28.50", "Zr 7.51 10.54 28.65", "O 4.17 4.42 28.76", "Zr 3.54 10.76 28.80", "O 7.80 4.13 29.08", "O 4.20 8.96 29.62", "O 1.80 9.91 29.69", "O 5.98 6.01 29.78", "O 2.34 5.57 30.19", "Zr 2.46 7.92 30.36", "O 6.52 10.14 30.41", "Zr 5.87 8.19 30.51", "O 7.91 7.40 30.64", "Zr 4.35 5.09 30.79", "Zr 7.83 5.37 30.87", "O 3.97 11.39 30.87", "O 4.13 7.06 31.35"]}, "notes_on_the_results": {"doubts": ["Few or none of the search's random starts led straight to this form, so a lower one may well exist."]}, "run_times": ["search for the boundary's low forms, on the learned potential NEP89 (in LAMMPS) and the learned potential PET-MAD, 4 runs: 1,784 to 2,348 s each on 16 vCPUs (AMD EPYC, Intel Xeon).", "r²SCAN relaxation of the bulk, in our DFT code (12 atoms): 24 s on 16 vCPUs (AMD EPYC).", "r²SCAN relaxation of one form of the boundary, with single points of it and of the perfect crystal, in our DFT code, 3 runs (168 atoms): 185 to 492 s each on 16 vCPUs (Intel Xeon).", "r²SCAN single points of the bicrystal and the perfect crystal, in our DFT code, 3 runs (168 atoms): 21 to 24 s each on one H100.", "search for the weakest cut, on the learned potential PET-MAD (168 atoms): 238 s on 16 vCPUs (Intel Xeon).", "r²SCAN relaxation and single point of the cleaved cell, in our DFT code, 2 runs (84 to 168 atoms): 22 to 35 s each on one H100.", "HSE06 relaxation of the bulk, in our DFT code (12 atoms): 101 s on 16 vCPUs (AMD EPYC).", "HSE06 single points of the bicrystal and the perfect crystal, in our DFT code (168 atoms): 78 s on one H100.", "HSE06 single point of the cleaved cell, in our DFT code (168 atoms): 75 s on one H100.", "PBEsol relaxation of the bulk, in our DFT code (12 atoms): 20 s on 16 vCPUs (AMD EPYC).", "PBEsol single points of the bicrystal and the perfect crystal, in our DFT code (168 atoms): 13 s on one H100.", "PBEsol single point of the cleaved cell, in our DFT code (168 atoms): 13 s on one H100.", "search for the perfect crystal's weakest flat cut, on the learned potential PET-MAD (84 atoms): 106 s on 8 vCPUs (Intel Xeon)."]}